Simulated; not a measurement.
{"formula": "Mg2HgZn2Se5", "space_group": "I-4m2", "property": "vacancy", "of": {"defect": "Hg vacancy", "charge": 0}, "method": {"name": "r²SCAN+rVV10 supercell, relaxed in a fixed cell", "program": "dft", "known_error": "In 25 pure metals the vacancy's energy was 0.3 eV from the measured one on average and up to 1.1 eV off, and five vacancies other than O's in compounds with a gap were 0.2 to 1.1 eV too low; no alloy or metallic compound was checked, and of magnetic compounds only two oxides, whose O vacancies were 0.3 and 0.9 eV too high."}, "notes": ["It is in a supercell of 90 atoms that repeats every 12.4 Å.", "In the compound the chemical potential of Hg is at most its element's, and wherever it is lower, the vacancy costs less by as much.", "This functional tends to spread holes that may really be localised, with a distortion and a deep level, and no starting structure was made to localise a single one.", "Only the neutral defect was calculated, though in a crystal with a gap a charged one may cost less.", "The values leave out spin–orbit coupling.", "The remaining notes are on the crystal's structure and ground state.", "The gap in r²SCAN+rVV10 is typically 20 to 30% too narrow, by our tests."], "structure": {"cell": {"a": 4.123, "c": 29.506}, "sites": [["Mg", "4e", 0, 0, 0.1987], ["Hg", "2a", 0, 0, 0], ["Zn", "4e", 0, 0, 0.3985], ["Se", "2c", 0, 0.5, 0.25], ["Se", "4f", 0, 0.5, 0.0562], ["Se", "4f", 0, 0.5, 0.6475]], "relaxed_in": "r²SCAN+rVV10", "starting_structure": "a calculated one, made by putting other elements into a structure from the Materials Project or the Crystallography Open Database and relaxing it with the learned potential PET-OMat"}, "values": {"formation_energy_with_its_atom_put_in_its_element_eV": 2.32, "the_same_with_no_atom_moved_eV": 2.84, "element_as": "solid Hg (space group R-3m)", "change_of_net_moment_muB": 0.0}, "ground_state": {"method": "r²SCAN+rVV10", "program": "dft", "energy_above_hull_meV_per_atom": 29, "magnetic_order": "none"}, "notes_on_the_results": {"notes": ["Relaxing moves the nearest atoms: 4 Se by 0.30 Å inwards. The distances that shorten by 0.4 Å or more, to under 3.6 Å, are 2 Se–Se from 4.12 to 3.55 Å.", "The crystal's gap in r²SCAN+rVV10 is 1.41 eV, and the vacancy leaves 2.0 holes in the valence band or near it. Electrons or holes crowd the band of so small a cell, and an estimate of that, 0.05 eV, has been taken off the energy.", "A learned potential (PET-OMat) gave DFT its first guess, and found no other low minimum by pushing the atoms around this vacancy. From the undistorted crystal, DFT reached the same energy. Two further starting structures for DFT had a new bond between two of the vacancy's anions. Those gave no clearly lower form. Also relaxed: the same site from a starting structure with bonded anions, 0.05 eV higher (its largest move is Se's 0.84 Å and its shortest new contact is Se–Se at 2.44 Å); the same site from a starting structure with bonded anions, 0.26 eV higher (its largest move is Se's 1.00 Å and its shortest new contact is Se–Se at 2.42 Å). A hybrid might put the form with bonded anions lowest, since a functional without exact exchange favours holes that are spread out. HSE with 34.5% exact exchange and spin–orbit coupling puts the Te–Te pair of CdTe's Cd vacancy 0.52 eV under the tetrahedral form (Kavanagh et al., arXiv:2103.00984)."]}, "run_times": {"this_property": ["The learned potential PET-OMat, relaxations of a supercell with a vacancy (89 atoms, 1 defect position): 60 s on 16 vCPUs (AMD EPYC).", "r²SCAN+rVV10 relaxation in a fixed cell, 5 runs (9 k-points): from 99 s (90 atoms, 5 steps) to 3.5 min (89 atoms, 7 steps) on 16 vCPUs (Intel Xeon), summing to 13 min.", "r²SCAN+rVV10 single point, 11 runs (89 atoms, 9 k-points): from 59 s to 2.9 min (spin-polarised) on 16 vCPUs (Intel Xeon), summing to 24 min.", "r²SCAN+rVV10 single point (10 atoms, 81 k-points): 16 s on 4 vCPUs (Intel Xeon Platinum 8488C).", "Together these used 10 vCPU-hours.", "Its runs, timed or not, include those on the perfect crystal, but not any shared ones behind its element's energy."]}}